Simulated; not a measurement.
{"series": "Core levels after adsorption of SiH2(NEt2)2 on the close-packed faces of bare metals", "what_changes": "the metal", "about": "These values are gathered from the members' own records, and the series may have further members that aren't given here. A pair of members is compared in the methods that have both. The methods disagree on it if two put it in opposite orders, each by more than any stated margin, and it's otherwise too close to tell if one is within that margin. Signs are counted likewise. A percentage is null where the mean size is within the margin. Agreement between methods doesn't show that they're right.", "quantities": [{"quantity": "Si 2p3/2 binding energy from the Fermi level, in eV", "methods_and_checks": ["Plane-wave PAW DFT in VASP 6.6.1, as the difference of total energies with and without a core hole, corrected on a surface for the hole's periodic images. Each functional takes the same structure, which r²SCAN+rVV10 in our DFT code relaxed, mostly from a learned potential's proposal. Each element's binding energies are tied to one measured line, so the functionals' agreement on their size shows little, and it's their changes between members that test them. The runs have a frozen core, and on our test molecules r²SCAN's 2p shifts of Al, Si, P and S were on average 6 to 7% larger than all-electron PySCF's, by up to 0.6 eV, and some metals' were off by as large a share or more. A small shift whose initial- and final-state parts nearly cancel can be off by a larger one. A member with unlike atoms of an element gives the sort that its note names. Unless the quantity names an element, that atom can be of another element from one member to the next, as the one that binds comes first. Outside metals each face has its own zero, its vacuum level, so a change of binding energy between faces includes that of their potentials, and spectra wouldn't show it as it stands. Members can differ in their site and coverage, and their own records have the known errors."], "members": [{"member": "bare Cu(111)", "note": "2p3/2 of Si in SiH2(NEt2)2, bonded to 2 H and 2 N, and to 2 Cu of the surface; its sort is unchecked against measurements", "r²SCAN": 100.73, "RPBE": 100.74, "PBEsol": 100.7}, {"member": "bare Mo(110)", "note": "2p3/2 of Si in SiH2(NEt2)2, bonded to 2 H and 2 N, and to 4 Mo of the surface; its sort is unchecked against measurements", "r²SCAN": 100.7, "RPBE": 100.69, "PBEsol": 100.67}, {"member": "bare Ru(0001)", "note": "2p3/2 of Si in SiH2(NEt2)2, bonded to 2 H and 2 N; its own record has a doubt; its sort is unchecked against measurements", "r²SCAN": 101.14, "RPBE": 101.11, "PBEsol": 100.97}, {"member": "bare Ir(111)", "note": "2p3/2 of Si in SiH2(NEt2)2, bonded to 2 H and 2 N; its own record has a doubt; its sort is unchecked against measurements", "r²SCAN": 100.78, "RPBE": 100.79, "PBEsol": 100.68}], "agreement": {"margin": 0.1, "all methods": {"on_each_member's_sign": {"agree": 4, "disagree": 0}, "on_each_pair's_order": {"agree": 3, "disagree": 0, "too_close_to_tell": 3}}, "RPBE against r²SCAN": {"on_each_member's_sign": {"agree": 4, "disagree": 0}, "on_each_pair's_order": {"agree": 3, "disagree": 0, "too_close_to_tell": 3}, "mean_difference": -0.005, "mean_absolute_difference_as_percent_of_the_mean_size": 0.0, "mean_absolute_difference_in_changes_between_members_as_percent_of_their_mean_size": 10.2}, "PBEsol against r²SCAN": {"on_each_member's_sign": {"agree": 4, "disagree": 0}, "on_each_pair's_order": {"agree": 3, "disagree": 0, "too_close_to_tell": 3}, "mean_difference": -0.0825, "mean_absolute_difference_as_percent_of_the_mean_size": 0.1, "mean_absolute_difference_in_changes_between_members_as_percent_of_their_mean_size": 35.8}}}, {"quantity": "shift from free SiH2(NEt2)2's Si bonded to 2 H and 2 N, in eV", "methods_and_checks": ["Plane-wave PAW DFT in VASP 6.6.1, as the difference of total energies with and without a core hole, corrected on a surface for the hole's periodic images. Each functional takes the same structure, which r²SCAN+rVV10 in our DFT code relaxed, mostly from a learned potential's proposal. Each element's binding energies are tied to one measured line, so the functionals' agreement on their size shows little, and it's their changes between members that test them. The runs have a frozen core, and on our test molecules r²SCAN's 2p shifts of Al, Si, P and S were on average 6 to 7% larger than all-electron PySCF's, by up to 0.6 eV, and some metals' were off by as large a share or more. A small shift whose initial- and final-state parts nearly cancel can be off by a larger one. A member with unlike atoms of an element gives the sort that its note names. Unless the quantity names an element, that atom can be of another element from one member to the next, as the one that binds comes first. Outside metals each face has its own zero, its vacuum level, so a change of binding energy between faces includes that of their potentials, and spectra wouldn't show it as it stands. Members can differ in their site and coverage, and their own records have the known errors."], "members": [{"member": "bare Cu(111)", "note": "2p3/2 of Si in SiH2(NEt2)2, bonded to 2 H and 2 N, and to 2 Cu of the surface; counted from free SiH2(NEt2)2's Si bonded to 2 H and 2 N; its sort is unchecked against measurements", "r²SCAN": -0.53, "RPBE": -0.68, "PBEsol": -0.44}, {"member": "bare Mo(110)", "note": "2p3/2 of Si in SiH2(NEt2)2, bonded to 2 H and 2 N, and to 4 Mo of the surface; counted from free SiH2(NEt2)2's Si bonded to 2 H and 2 N; its sort is unchecked against measurements", "r²SCAN": -0.79, "RPBE": -0.89, "PBEsol": -0.65}, {"member": "bare Ru(0001)", "note": "2p3/2 of Si in SiH2(NEt2)2, bonded to 2 H and 2 N; counted from free SiH2(NEt2)2's Si bonded to 2 H and 2 N; its own record has a doubt; its sort is unchecked against measurements", "r²SCAN": 0.07, "RPBE": -0.05, "PBEsol": 0.08}, {"member": "bare Ir(111)", "note": "2p3/2 of Si in SiH2(NEt2)2, bonded to 2 H and 2 N; counted from free SiH2(NEt2)2's Si bonded to 2 H and 2 N; its own record has a doubt; its sort is unchecked against measurements", "r²SCAN": 0.22, "RPBE": 0.12, "PBEsol": 0.26}], "agreement": {"margin": 0.1, "all methods": {"on_each_member's_sign": {"agree": 3, "disagree": 0, "too_close_to_tell": 1}, "on_each_pair's_order": {"agree": 6, "disagree": 0}}, "RPBE against r²SCAN": {"on_each_member's_sign": {"agree": 3, "disagree": 0, "too_close_to_tell": 1}, "on_each_pair's_order": {"agree": 6, "disagree": 0}, "mean_difference": -0.118, "mean_absolute_difference_as_percent_of_the_mean_size": 29.2, "mean_absolute_difference_in_changes_between_members_as_percent_of_their_mean_size": 4.7}, "PBEsol against r²SCAN": {"on_each_member's_sign": {"agree": 3, "disagree": 0, "too_close_to_tell": 1}, "on_each_pair's_order": {"agree": 6, "disagree": 0}, "mean_difference": 0.07, "mean_absolute_difference_as_percent_of_the_mean_size": 17.4, "mean_absolute_difference_in_changes_between_members_as_percent_of_their_mean_size": 12.1}}}, {"quantity": "N 1s binding energy from the Fermi level, in eV", "methods_and_checks": ["Plane-wave PAW DFT in VASP 6.6.1, as the difference of total energies with and without a core hole, corrected on a surface for the hole's periodic images. Each functional takes the same structure, which r²SCAN+rVV10 in our DFT code relaxed, mostly from a learned potential's proposal. Each element's binding energies are tied to one measured line, so the functionals' agreement on their size shows little, and it's their changes between members that test them. The runs have a frozen core, and on our test molecules r²SCAN's 2p shifts of Al, Si, P and S were on average 6 to 7% larger than all-electron PySCF's, by up to 0.6 eV, and some metals' were off by as large a share or more. A small shift whose initial- and final-state parts nearly cancel can be off by a larger one. A member with unlike atoms of an element gives the sort that its note names. Unless the quantity names an element, that atom can be of another element from one member to the next, as the one that binds comes first. Outside metals each face has its own zero, its vacuum level, so a change of binding energy between faces includes that of their potentials, and spectra wouldn't show it as it stands. Members can differ in their site and coverage, and their own records have the known errors."], "members": [{"member": "bare Cu(111)", "note": "1s of N in SiH2(NEt2)2, bonded to 2 C and Si, and to Cu of the surface; its sort is unchecked against measurements", "r²SCAN": 398.61, "RPBE": 398.66, "PBEsol": 398.74}, {"member": "bare Mo(110)", "note": "1s of N in SiH2(NEt2)2, bonded to 2 C and Si, and to Mo of the surface; its sort is unchecked against measurements", "r²SCAN": 398.78, "RPBE": 398.8, "PBEsol": 398.93}, {"member": "bare Ru(0001)", "note": "1s of N in SiH2(NEt2)2, bonded to 2 C and Si; its sort is unchecked against measurements", "r²SCAN": 398.34, "RPBE": 398.35, "PBEsol": 398.38}, {"member": "bare Ir(111)", "note": "1s of N in SiH2(NEt2)2, bonded to 2 C and Si; its sort is unchecked against measurements", "r²SCAN": 397.98, "RPBE": 398.03, "PBEsol": 398.1}], "agreement": {"margin": 0.1, "all methods": {"on_each_member's_sign": {"agree": 4, "disagree": 0}, "on_each_pair's_order": {"agree": 6, "disagree": 0}}, "RPBE against r²SCAN": {"on_each_member's_sign": {"agree": 4, "disagree": 0}, "on_each_pair's_order": {"agree": 6, "disagree": 0}, "mean_difference": 0.0325, "mean_absolute_difference_as_percent_of_the_mean_size": 0.0, "mean_absolute_difference_in_changes_between_members_as_percent_of_their_mean_size": 5.6}, "PBEsol against r²SCAN": {"on_each_member's_sign": {"agree": 4, "disagree": 0}, "on_each_pair's_order": {"agree": 6, "disagree": 0}, "mean_difference": 0.11, "mean_absolute_difference_as_percent_of_the_mean_size": 0.0, "mean_absolute_difference_in_changes_between_members_as_percent_of_their_mean_size": 12.7}}}, {"quantity": "shift from free SiH2(NEt2)2's N bonded to 2 C and Si, in eV", "methods_and_checks": ["Plane-wave PAW DFT in VASP 6.6.1, as the difference of total energies with and without a core hole, corrected on a surface for the hole's periodic images. Each functional takes the same structure, which r²SCAN+rVV10 in our DFT code relaxed, mostly from a learned potential's proposal. Each element's binding energies are tied to one measured line, so the functionals' agreement on their size shows little, and it's their changes between members that test them. The runs have a frozen core, and on our test molecules r²SCAN's 2p shifts of Al, Si, P and S were on average 6 to 7% larger than all-electron PySCF's, by up to 0.6 eV, and some metals' were off by as large a share or more. A small shift whose initial- and final-state parts nearly cancel can be off by a larger one. A member with unlike atoms of an element gives the sort that its note names. Unless the quantity names an element, that atom can be of another element from one member to the next, as the one that binds comes first. Outside metals each face has its own zero, its vacuum level, so a change of binding energy between faces includes that of their potentials, and spectra wouldn't show it as it stands. Members can differ in their site and coverage, and their own records have the known errors."], "members": [{"member": "bare Cu(111)", "note": "1s of N in SiH2(NEt2)2, bonded to 2 C and Si, and to Cu of the surface; counted from free SiH2(NEt2)2's N bonded to 2 C and Si; its sort is unchecked against measurements", "r²SCAN": -0.06, "RPBE": -0.2, "PBEsol": -0.03}, {"member": "bare Mo(110)", "note": "1s of N in SiH2(NEt2)2, bonded to 2 C and Si, and to Mo of the surface; counted from free SiH2(NEt2)2's N bonded to 2 C and Si; its sort is unchecked against measurements", "r²SCAN": -0.12, "RPBE": -0.24, "PBEsol": -0.04}, {"member": "bare Ru(0001)", "note": "1s of N in SiH2(NEt2)2, bonded to 2 C and Si; counted from free SiH2(NEt2)2's N bonded to 2 C and Si; its sort is unchecked against measurements", "r²SCAN": -0.15, "RPBE": -0.27, "PBEsol": -0.15}, {"member": "bare Ir(111)", "note": "1s of N in SiH2(NEt2)2, bonded to 2 C and Si; counted from free SiH2(NEt2)2's N bonded to 2 C and Si; its sort is unchecked against measurements", "r²SCAN": 0.0, "RPBE": -0.1, "PBEsol": 0.03}], "agreement": {"margin": 0.1, "all methods": {"on_each_member's_sign": {"agree": 1, "disagree": 0, "too_close_to_tell": 3}, "on_each_pair's_order": {"agree": 1, "disagree": 0, "too_close_to_tell": 5}}, "RPBE against r²SCAN": {"on_each_member's_sign": {"agree": 2, "disagree": 0, "too_close_to_tell": 2}, "on_each_pair's_order": {"agree": 2, "disagree": 0, "too_close_to_tell": 4}, "mean_difference": -0.12, "mean_absolute_difference_as_percent_of_the_mean_size": null, "mean_absolute_difference_in_changes_between_members_as_percent_of_their_mean_size": null}, "PBEsol against r²SCAN": {"on_each_member's_sign": {"agree": 1, "disagree": 0, "too_close_to_tell": 3}, "on_each_pair's_order": {"agree": 1, "disagree": 0, "too_close_to_tell": 5}, "mean_difference": 0.035, "mean_absolute_difference_as_percent_of_the_mean_size": null, "mean_absolute_difference_in_changes_between_members_as_percent_of_their_mean_size": null}}}, {"quantity": "C 1s binding energy from the Fermi level, in eV", "methods_and_checks": ["Plane-wave PAW DFT in VASP 6.6.1, as the difference of total energies with and without a core hole, corrected on a surface for the hole's periodic images. Each functional takes the same structure, which r²SCAN+rVV10 in our DFT code relaxed, mostly from a learned potential's proposal. Each element's binding energies are tied to one measured line, so the functionals' agreement on their size shows little, and it's their changes between members that test them. The runs have a frozen core, and on our test molecules r²SCAN's 2p shifts of Al, Si, P and S were on average 6 to 7% larger than all-electron PySCF's, by up to 0.6 eV, and some metals' were off by as large a share or more. A small shift whose initial- and final-state parts nearly cancel can be off by a larger one. A member with unlike atoms of an element gives the sort that its note names. Unless the quantity names an element, that atom can be of another element from one member to the next, as the one that binds comes first. Outside metals each face has its own zero, its vacuum level, so a change of binding energy between faces includes that of their potentials, and spectra wouldn't show it as it stands. Members can differ in their site and coverage, and their own records have the known errors."], "members": [{"member": "bare Cu(111)", "note": "1s of C in SiH2(NEt2)2, bonded to 2 H, N and C; its sort is unchecked against measurements", "r²SCAN": 285.9, "RPBE": 285.92, "PBEsol": 285.85}, {"member": "bare Mo(110)", "note": "1s of C in SiH2(NEt2)2, bonded to 2 H, N and C; its sort is unchecked against measurements", "r²SCAN": 285.75, "RPBE": 285.73, "PBEsol": 285.7}, {"member": "bare Ru(0001)", "note": "1s of C in SiH2(NEt2)2, bonded to 2 H, N and C; its sort is unchecked against measurements", "r²SCAN": 285.15, "RPBE": 285.13, "PBEsol": 285.06}, {"member": "bare Ir(111)", "note": "1s of C in SiH2(NEt2)2, bonded to 2 H, N and C; its sort is unchecked against measurements", "r²SCAN": 284.91, "RPBE": 284.93, "PBEsol": 284.9}], "agreement": {"margin": 0.1, "all methods": {"on_each_member's_sign": {"agree": 4, "disagree": 0}, "on_each_pair's_order": {"agree": 6, "disagree": 0}}, "RPBE against r²SCAN": {"on_each_member's_sign": {"agree": 4, "disagree": 0}, "on_each_pair's_order": {"agree": 6, "disagree": 0}, "mean_difference": 0.0, "mean_absolute_difference_as_percent_of_the_mean_size": 0.0, "mean_absolute_difference_in_changes_between_members_as_percent_of_their_mean_size": 4.5}, "PBEsol against r²SCAN": {"on_each_member's_sign": {"agree": 4, "disagree": 0}, "on_each_pair's_order": {"agree": 6, "disagree": 0}, "mean_difference": -0.05, "mean_absolute_difference_as_percent_of_the_mean_size": 0.0, "mean_absolute_difference_in_changes_between_members_as_percent_of_their_mean_size": 6.7}}}, {"quantity": "shift from free SiH2(NEt2)2's C bonded to 2 H, N and C, in eV", "methods_and_checks": ["Plane-wave PAW DFT in VASP 6.6.1, as the difference of total energies with and without a core hole, corrected on a surface for the hole's periodic images. Each functional takes the same structure, which r²SCAN+rVV10 in our DFT code relaxed, mostly from a learned potential's proposal. Each element's binding energies are tied to one measured line, so the functionals' agreement on their size shows little, and it's their changes between members that test them. The runs have a frozen core, and on our test molecules r²SCAN's 2p shifts of Al, Si, P and S were on average 6 to 7% larger than all-electron PySCF's, by up to 0.6 eV, and some metals' were off by as large a share or more. A small shift whose initial- and final-state parts nearly cancel can be off by a larger one. A member with unlike atoms of an element gives the sort that its note names. Unless the quantity names an element, that atom can be of another element from one member to the next, as the one that binds comes first. Outside metals each face has its own zero, its vacuum level, so a change of binding energy between faces includes that of their potentials, and spectra wouldn't show it as it stands. Members can differ in their site and coverage, and their own records have the known errors."], "members": [{"member": "bare Cu(111)", "note": "1s of C in SiH2(NEt2)2, bonded to 2 H, N and C; counted from free SiH2(NEt2)2's C bonded to 2 H, N and C; its sort is unchecked against measurements", "r²SCAN": -0.41, "RPBE": -0.55, "PBEsol": -0.41}, {"member": "bare Mo(110)", "note": "1s of C in SiH2(NEt2)2, bonded to 2 H, N and C; counted from free SiH2(NEt2)2's C bonded to 2 H, N and C; its sort is unchecked against measurements", "r²SCAN": -0.78, "RPBE": -0.9, "PBEsol": -0.74}, {"member": "bare Ru(0001)", "note": "1s of C in SiH2(NEt2)2, bonded to 2 H, N and C; counted from free SiH2(NEt2)2's C bonded to 2 H, N and C; its sort is unchecked against measurements", "r²SCAN": -0.96, "RPBE": -1.09, "PBEsol": -0.95}, {"member": "bare Ir(111)", "note": "1s of C in SiH2(NEt2)2, bonded to 2 H, N and C; counted from free SiH2(NEt2)2's C bonded to 2 H, N and C; its sort is unchecked against measurements", "r²SCAN": -0.68, "RPBE": -0.79, "PBEsol": -0.64}], "agreement": {"margin": 0.1, "all methods": {"on_each_member's_sign": {"agree": 4, "disagree": 0}, "on_each_pair's_order": {"agree": 5, "disagree": 0, "too_close_to_tell": 1}}, "RPBE against r²SCAN": {"on_each_member's_sign": {"agree": 4, "disagree": 0}, "on_each_pair's_order": {"agree": 5, "disagree": 0, "too_close_to_tell": 1}, "mean_difference": -0.125, "mean_absolute_difference_as_percent_of_the_mean_size": 17.7, "mean_absolute_difference_in_changes_between_members_as_percent_of_their_mean_size": 5.7}, "PBEsol against r²SCAN": {"on_each_member's_sign": {"agree": 4, "disagree": 0}, "on_each_pair's_order": {"agree": 5, "disagree": 0, "too_close_to_tell": 1}, "mean_difference": 0.0225, "mean_absolute_difference_as_percent_of_the_mean_size": 3.2, "mean_absolute_difference_in_changes_between_members_as_percent_of_their_mean_size": 8.6}}}, {"quantity": "shift from free SiH2(NEt2)2's C bonded to 3 H and C, in eV", "methods_and_checks": ["Plane-wave PAW DFT in VASP 6.6.1, as the difference of total energies with and without a core hole, corrected on a surface for the hole's periodic images. Each functional takes the same structure, which r²SCAN+rVV10 in our DFT code relaxed, mostly from a learned potential's proposal. Each element's binding energies are tied to one measured line, so the functionals' agreement on their size shows little, and it's their changes between members that test them. The runs have a frozen core, and on our test molecules r²SCAN's 2p shifts of Al, Si, P and S were on average 6 to 7% larger than all-electron PySCF's, by up to 0.6 eV, and some metals' were off by as large a share or more. A small shift whose initial- and final-state parts nearly cancel can be off by a larger one. A member with unlike atoms of an element gives the sort that its note names. Unless the quantity names an element, that atom can be of another element from one member to the next, as the one that binds comes first. Outside metals each face has its own zero, its vacuum level, so a change of binding energy between faces includes that of their potentials, and spectra wouldn't show it as it stands. Members can differ in their site and coverage, and their own records have the known errors."], "members": [{"member": "bare Cu(111)", "note": "1s of C in SiH2(NEt2)2, bonded to 3 H and C; counted from free SiH2(NEt2)2's C bonded to 3 H and C; its own record has a doubt; its sort is unchecked against measurements. With a hole in every cell the work function is under 2 eV, so the species probably draws too many electrons.", "r²SCAN": 0.0, "RPBE": -0.09, "PBEsol": 0.04}, {"member": "bare Mo(110)", "note": "1s of C in SiH2(NEt2)2, bonded to 3 H and C; counted from free SiH2(NEt2)2's C bonded to 3 H and C; its sort is unchecked against measurements", "r²SCAN": -0.81, "RPBE": -0.95, "PBEsol": -0.79}, {"member": "bare Ru(0001)", "note": "1s of C in SiH2(NEt2)2, bonded to 3 H and C; counted from free SiH2(NEt2)2's C bonded to 3 H and C; its sort is unchecked against measurements", "r²SCAN": -0.97, "RPBE": -1.1, "PBEsol": -0.98}, {"member": "bare Ir(111)", "note": "1s of C in SiH2(NEt2)2, bonded to 3 H and C; counted from free SiH2(NEt2)2's C bonded to 3 H and C; its sort is unchecked against measurements", "r²SCAN": -0.51, "RPBE": -0.61, "PBEsol": -0.48}], "agreement": {"margin": 0.1, "all methods": {"on_each_member's_sign": {"agree": 3, "disagree": 0, "too_close_to_tell": 1}, "on_each_pair's_order": {"agree": 6, "disagree": 0}}, "RPBE against r²SCAN": {"on_each_member's_sign": {"agree": 3, "disagree": 0, "too_close_to_tell": 1}, "on_each_pair's_order": {"agree": 6, "disagree": 0}, "mean_difference": -0.115, "mean_absolute_difference_as_percent_of_the_mean_size": 20.1, "mean_absolute_difference_in_changes_between_members_as_percent_of_their_mean_size": 5.6}, "PBEsol against r²SCAN": {"on_each_member's_sign": {"agree": 3, "disagree": 0, "too_close_to_tell": 1}, "on_each_pair's_order": {"agree": 6, "disagree": 0}, "mean_difference": 0.02, "mean_absolute_difference_as_percent_of_the_mean_size": 4.4, "mean_absolute_difference_in_changes_between_members_as_percent_of_their_mean_size": 5.0}}}, {"quantity": "shift from the substrate's own line, of a surface atom that the species has changed, in eV", "methods_and_checks": ["Plane-wave PAW DFT in VASP 6.6.1, as the difference of total energies with and without a core hole, corrected on a surface for the hole's periodic images. Each functional takes the same structure, which r²SCAN+rVV10 in our DFT code relaxed, mostly from a learned potential's proposal. Each element's binding energies are tied to one measured line, so the functionals' agreement on their size shows little, and it's their changes between members that test them. The runs have a frozen core, and on our test molecules r²SCAN's 2p shifts of Al, Si, P and S were on average 6 to 7% larger than all-electron PySCF's, by up to 0.6 eV, and some metals' were off by as large a share or more. A small shift whose initial- and final-state parts nearly cancel can be off by a larger one. A member with unlike atoms of an element gives the sort that its note names. Unless the quantity names an element, that atom can be of another element from one member to the next, as the one that binds comes first. Outside metals each face has its own zero, its vacuum level, so a change of binding energy between faces includes that of their potentials, and spectra wouldn't show it as it stands. Members can differ in their site and coverage, and their own records have the known errors."], "members": [{"member": "bare Cu(111)", "note": "2p3/2 of surface Cu bonded to 9 Cu, and to N of the species; its sort is unchecked against measurements", "r²SCAN": -0.24, "RPBE": -0.25, "PBEsol": -0.25}, {"member": "bare Mo(110)", "note": "3d5/2 of surface Mo bonded to H and 10 Mo, and to Si of the species; its sort is unchecked against measurements", "r²SCAN": -0.35, "RPBE": -0.34, "PBEsol": -0.35}, {"member": "bare Ru(0001)", "note": "3d5/2 of surface Ru bonded to H and 9 Ru; its sort is unchecked against measurements", "r²SCAN": -0.33, "RPBE": -0.34, "PBEsol": -0.3}, {"member": "bare Ir(111)", "note": "4f7/2 of surface Ir bonded to H and 9 Ir; its sort is unchecked against measurements", "r²SCAN": -0.35, "RPBE": -0.35, "PBEsol": -0.34}], "agreement": {"margin": 0.1, "all methods": {"on_each_member's_sign": {"agree": 4, "disagree": 0}, "on_each_pair's_order": {"agree": 0, "disagree": 0, "too_close_to_tell": 6}}, "RPBE against r²SCAN": {"on_each_member's_sign": {"agree": 4, "disagree": 0}, "on_each_pair's_order": {"agree": 0, "disagree": 0, "too_close_to_tell": 6}, "mean_difference": -0.0025, "mean_absolute_difference_as_percent_of_the_mean_size": 2.4, "mean_absolute_difference_in_changes_between_members_as_percent_of_their_mean_size": null}, "PBEsol against r²SCAN": {"on_each_member's_sign": {"agree": 4, "disagree": 0}, "on_each_pair's_order": {"agree": 0, "disagree": 0, "too_close_to_tell": 6}, "mean_difference": 0.0075, "mean_absolute_difference_as_percent_of_the_mean_size": 3.9, "mean_absolute_difference_in_changes_between_members_as_percent_of_their_mean_size": null}}}]}